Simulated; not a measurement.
{"formula": "Ti3Cu4", "space_group": "I4/mmm", "property": "surface energy and work function", "of": {"face": "(1 0 1)", "terminations": ["Ti, with Cu at 0.41 Å and Ti at 0.90 Å beneath it as cut", "Cu, with Ti at 0.49 Å beneath it as cut"]}, "method": {"name": "r²SCAN on a slab", "program": "dft", "known_error": "In our r²SCAN tests on four faces of Fe and Ni, work functions were 0.25 to 1.0 eV too low, and Fe's mean surface energy matched measurement; other magnets' are untested."}, "notes": ["The slab was started in the crystal's magnetic order, and no other was tried at the face.", "The surface stress is rough: in our test on one face of a metal, it went from 0.8 to 1.9 N/m with the mesh and the thickness.", "The moments are sizes, for each element's outermost atoms, however deep those lie. Each is within a sphere whose radius is about 0.4 of its atom's shortest bond, so a change in that bond at the face changes the value by that alone.", "The cut breaks 28.9 Ti–Cu (2.61 to 2.66 Å), 16.0 Ti–Ti (2.78 to 3.11 Å) and 12.8 Cu–Cu (2.54 Å) bonds per nm², for the two new faces together.", "The slab's two sides differ, so its energy and stress are their means, and any pair of numbers is in the order of the terminations.", "The slab is bare and stoichiometric. A learned potential (PET-OMat) chose its cut and starting positions, from which r²SCAN relaxed it, with its middle held. A reconstruction may have been missed, and no other thickness was tried.", "The remaining notes are on the crystal's structure and ground state.", "r²SCAN can give a metal moments that are too large, or that the real one lacks, and can choose the wrong order."], "caution": "The crystal's structure or ground state is in some doubt; see the notes after the results.", "values": {"mean_surface_energy_J_per_m2": 2.33, "work_function_eV": [3.56, 3.85], "mean_tensile_surface_stress_averaged_over_directions_N_per_m": 2.0, "outer_atoms_move_out_from_slab_middle_A": [{"Ti": -0.15}, {"Cu": -0.14}], "moment_within_spheres_of_topmost_atoms_μB": [{"Ti": 1.18}, {"Ti": 0.02}], "their_moment_within_spheres_in_the_crystal_μB": [{"Ti": 0.38}, {"Ti": 0.01}]}, "structure": {"cell": {"a": 3.113, "c": 19.793}, "sites": [["Ti", "2a", 0, 0, 0], ["Ti", "4e", 0, 0, 0.293], ["Cu", "4e", 0, 0, 0.1342], ["Cu", "4e", 0, 0, 0.4295]], "relaxed_in": "r²SCAN", "starting_structure": "a measured one from the Crystallography Open Database", "slab": {"atoms": 56, "thickness_A": 12.3, "surface_cell": {"a": 3.11, "b": 20.04, "gamma": 90.0}}}, "ground_state": {"method": "r²SCAN", "program": "dft", "energy_above_hull_meV_per_atom": 0, "magnetic_order": "antiferromagnetic", "kind_of_order_is_decided_in_this_method": false}, "notes_on_the_results": {"notes": ["Another cut of this face gives 2.31 J/m².", "The remaining notes are on the crystal's structure and ground state.", "The magnetic order is undecided, since the lowest states are too close to rank with confidence."]}, "run_times": {"this_property": ["The learned potential PET-OMat, first guess at the structure, which DFT may not use (14 atoms): 7 s on 4 vCPUs (Intel Xeon).", "The learned potential PET-OMat, screening and relaxations of candidate slabs, 3 runs (at most 96 atoms): from 31 s (1 face) to 1.7 min (11 faces) on 16 vCPUs, summing to 2.9 min.", "r²SCAN relaxation in a fixed cell, 4 runs (spin-polarised, cell with vacuum): from 1.7 min (14 atoms, 144 k-points, 4 steps) to 1.7 h (56 atoms, 24 k-points, 5 steps) on 16 vCPUs (AMD EPYC), summing to 3.7 h.", "r²SCAN single point (70 atoms, 39 k-points, spin-polarised, cell with vacuum): 11 min on 32 vCPUs (AMD EPYC).", "r²SCAN single point, 6 runs (spin-polarised): from 55 s (14 atoms, 324 k-points, cell with vacuum) to 4.3 h (56 atoms, 54 k-points, cell with vacuum) on 16 vCPUs (AMD EPYC), summing to 5.3 h.", "Together these used 151 vCPU-hours.", "These runs were for 4 cuts of its faces together."]}}